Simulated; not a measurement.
{"formula": "Mg8CoAg2", "space_group": "Immm", "property": "magnetic ground state among collinear orders", "method": {"name": "r²SCAN", "program": "dft", "known_error": "On metals of V to Ni other than oxides and halides in our tests, it told rightly whether a magnet has a net moment or is an antiferromagnet in 82 of 96, made strong magnets' net moments 14% too large on average, and gave moments to 13 of 22 that have no magnetic order. Its competing phases and elements may have used any of our builds. Put on one zero, their energies agreed within 0.13 meV per atom in nine of ten, but about one magnetic run in fifty ended in another state."}, "notes": ["The moments are spins alone, and a site's is that within a sphere whose radius is about 0.4 of its atom's shortest bond.", "r²SCAN puts the magnetic metals Cr, Fe and Co too low in energy beside many of their compounds, so one that has been made can seem unstable, most of all where that element is among its competing phases.", "Plain r²SCAN's moments in the antiferromagnetic metals that we tested were about right where the measured ones are large, but 1 to 2 μB too high where those are about 2 μB or less. Plain r²SCAN also gives moments, small or large, to many metals that have no magnetic order."], "caution": "Some of these results are doubtful; see the notes after them.", "structure": {"cell": {"a": 4.622, "b": 7.678, "c": 12.066}, "sites": [["Mg", "4g", 0, 0.3128, 0], ["Mg", "4i", 0, 0, 0.1357], ["Mg", "8l", 0, 0.2182, 0.3488], ["Co", "2b", 0, 0.5, 0.5], ["Ag", "4j", 0.5, 0, 0.2975]], "relaxed_in": "r²SCAN", "starting_structure": "a calculated one from the Alexandria database"}, "values": {"magnetic_order": "antiferromagnetic", "kind_of_order_is_decided_in_this_method": true, "net_moment_μB_per_formula_unit": 0.0, "site_moments_μB": {"Co": [1.77, -1.77]}, "list_of_orders": [{"order": "the ground state's order (spins opposed in all of the Co–Co pairs at 4.61 Å and half at 7.54 Å)", "energy_meV_per_magnetic_atom": -11.9}, {"order": "spins opposed in none of the Co–Co pairs at 4.61 Å and all at 7.54 Å", "energy_meV_per_magnetic_atom": -8.5}, {"order": "spins opposed in none of the Co–Co pairs at 4.61 Å and half at 7.54 Å", "energy_meV_per_magnetic_atom": -1.2}, {"order": "parallel spins", "energy_meV_per_magnetic_atom": 0}]}, "ground_state": {"method": "r²SCAN", "program": "dft", "energy_above_hull_meV_per_atom": 86}, "notes_on_the_results": {"notes": ["By their coarse meshes of k-points, the list's energies can be several meV off.", "Spins are opposed in all of the Co–Co pairs at 4.62 Å. The spins form alternating (110) layers, 4.0 Å apart.", "This is the lowest state found from five collinear starts. The list's distances and energies, per Co, are from rougher runs with fewer k-points, on the structure relaxed from parallel spins. With the two compared states relaxed and with the full k-points, this state lies 25 meV per Co below parallel spins. The list leaves out the state without moments, which lies at +420."]}}